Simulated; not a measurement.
{"formula": "C3H4Cl2CuN2S", "space_group": "P2_1/c", "property": "Bader charges", "method": {"name": "r²SCAN+rVV10, with Bader's analysis of the density", "program": "our DFT code", "known_error": "In our tests on over 100 crystals, our DFT code's and VASP's mean charges of an element differed by 0.01 e in the median, and by about 0.3 e at most, in perchlorates, where our DFT code's match a calculation with all the electrons."}, "notes": ["Sites are numbered by element in the order of the structure's list, and are given only where an element's atoms differ by 0.05 e or more.", "A Bader charge is not an oxidation state: in a salt it's usually smaller, and in an alloy it also counts how the atoms share the space.", "Our own script averages the atoms' charges, and gives any maximum of the density on a bond between two like atoms of a non-metal or metalloid to those atoms.", "The remaining notes are on the crystal's structure and ground state.", "r²SCAN binds monovalent Cu in halides too weakly against divalent Cu and the metal, by 0.3 to 0.5 eV for each Cu atom in our tests against measurement. So it makes the real CuCl, CuBr and CuI unstable, and halides with less Cu too stable.", "Without a U, the gap in r²SCAN+rVV10 of a compound with moments on an open d shell can be several times too narrow.", "r²SCAN+rVV10 can choose the wrong magnetic order, or give one to a crystal that really has none."], "structure": {"cell": {"a": 7.845, "b": 11.911, "c": 7.061, "beta": 100.09}, "sites": [["Cu", "4e", 0.2284, 0.2361, 0.1887], ["C", "4e", 0.203, 0.5521, 0.7496], ["C", "4e", 0.2382, 0.5065, 0.5667], ["C", "4e", 0.293, 0.0238, 0.7507], ["N", "4e", 0.2289, 0.1001, 0.0164], ["N", "4e", 0.256, 0.1163, 0.8329], ["H", "4e", 0.1215, 0.6266, 0.7219], ["H", "4e", 0.139, 0.0106, 0.325], ["H", "4e", 0.3233, 0.5791, 0.841], ["H", "4e", 0.3215, 0.023, 0.6067], ["S", "4e", 0.2923, 0.5921, 0.3906], ["Cl", "4e", 0.0188, 0.1914, 0.4568], ["Cl", "4e", 0.458, 0.1728, 0.4047]], "relaxed_in": "r²SCAN+rVV10", "starting_structure": "a measured one from the Crystallography Open Database"}, "values": {"mean_charges_e": {"Cu": 1.07, "C": 0.27, "N": -0.8, "H": 0.12, "S": 0.5, "Cl": -0.63}, "charges_of_unlike_sites_e": {"C1": -0.02, "C2": 0.41, "C3": 0.41, "H1": 0.1, "H2": 0.09, "H3": 0.09, "H4": 0.2}, "mean_basin_volumes_Å3": {"Cu": 10.9, "C": 9.4, "N": 11.0, "H": 5.2, "S": 22.8, "Cl": 28.9}}, "ground_state": {"method": "r²SCAN+rVV10", "program": "our DFT code", "energy_above_hull_meV_per_atom": 258, "magnetic_order": "antiferromagnetic"}, "run_times": {"this_property": ["Our DFT code, r²SCAN+rVV10 single point with Bader charges (52 atoms, 60 k-points, spin-polarised): 2.9 min on 16 vCPUs (AMD EPYC)."]}}